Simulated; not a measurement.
{"series": "XPS shifts: single H atoms in oxygen vacancies in amorphous In–Ga–Zn oxides with In:Zn = 3:1", "what_changes": "Ga's share of the cations, and the rate of cooling where the members' names differ in it", "about": "These values are gathered from the members' own records, and the series may have further members that aren't given here. A pair of members is compared in the methods that have both. The methods disagree on it if two put it in opposite orders, each by more than any stated margin, and it's otherwise too close to tell if one is within that margin. Signs are counted likewise. A percentage is null where the mean size is within the margin. Agreement between methods doesn't show that they're right.", "quantities": [{"quantity": "the mean over a film of the Ga 2p shift of a metal with a share of the trapped electrons at charge −1 (with two electrons trapped on metals), with the hole, in eV", "methods_and_checks": ["Plane-wave PAW DFT in VASP 6.6.1, with the potentials In_d, Ga_d_GW, Zn, O and H, at 450 eV, in a periodic amorphous cell of about 72 metal atoms, made self-consistent at the one k-point (¼, ¼, ¼). Each run begins with a rough one in PBEsol, which in a charged cell gives a BRMIX warning, as it starts from neutral atoms. Every run is a single point at a structure that r²SCAN relaxed in our DFT code, in a cell that a learned potential had quenched. A defect's structure is a minimum from a search about one site. It needn't be the lowest there, nor its charge the stable one. The cell has one defect for about 100 O, and a uniform background cancels any charge. Its O are matched to the perfect film's by the least movement, which also names any vacant site, and a distance from the defect is from the nearest of that site and its H. r²SCAN and LAK are meta-GGAs, and HSE06 is a screened hybrid. A shift is a core electron's binding energy, as XPS sees it, less its element's mean in the perfect cell. An initial-state shift has no hole, and is that of the depth of r²SCAN's 1s level, for the metals too. A shift with the hole comes from the cost in total energy of taking an electron from one atom's O 1s, In 3d, Ga 2p or Zn 2p shell and out of the cell, while the valence electrons relax, without spin, and the atoms and the other core electrons are held. That cost less the 1s level's depth is set against its mean over eight O, or two atoms of that metal, drawn at random from the perfect cell, and the difference is added to the initial-state shift. A defect's cell is aligned with the perfect one on the levels of the half of the atoms that lie furthest from the defect. The atoms described are any hydroxyl's O, the nearest metal to any H on metal and, where electrons are trapped, the nearby metal or pair of metals whose spheres gain most s electrons in r²SCAN. Beside an H, those must also match the metals that hold the electrons in our DFT code. If that leaves no O or no metal, the most changed one is added, which is that within 4 Å whose 1s level the defect moves most, up or down. In, Ga and Zn count as bonded to O within 2.65, 2.35 and 2.5 Å, and to H within 2.45, 2.2 and 2.25, and H to O within 1.3. An initial-state shift can have the wrong sign beside a defect: in our first 450 or so defects, r²SCAN's hole added 0.4 to 1.0 eV at a hydroxyl, and took 0.3 to 1.0 eV from a metal with trapped electrons, 0.2 ± 0.1 from a hydride's metal and 0.1 ± 0.2 from an O beside a vacancy. Beside a charged defect that was alone, with no free carriers, the shifts would be roughly 0.2 eV higher for each positive charge and lower for each negative one, which can be 100% of them, and that isn't added. The few drawn atoms leave the zero of the shifts with a hole unsure by about 0.04 eV, or 8% of a shift of 0.5 eV. In five defects' cells, a cutoff of 600 eV or four k-points moved r²SCAN's shifts by at most 0.01 eV, or 2% of their mean size. Between gases, such shifts were within about 5% of those of PySCF with all electrons, though each metal had only two or three gases. No larger cell was tried, and no second code has repeated a film. Against hydroxyls' measured O 1s shifts in eight crystalline hydroxides and oxyhydroxides, r²SCAN's were 14% (0.16 eV) off on average, mostly too small, which passes our bar of 25%. LAK's and HSE06's were 12% off. In amorphous InGaZnO₄, ZnGa₂O₄ and ZnAl₂O₄, seven separations of O 1s from a metal's line, less the same in that metal's own oxide, were 92% (0.23 eV) off in r²SCAN, which misses that bar, though the sources themselves scatter by 0.1 to 0.3 eV. The shifts of metal–metal bonds in GaSe and InSe had the right sign and were 33% too small, but are too few for a test. No shift at a vacancy or a hydride was checked. Sites with no such form, which can be most of them, give no value. Two sites that lead to one form count once, and a quantity is over those that have it in all its methods. The methods share their atoms, so they can agree on a difference that is only the sample's scatter."], "members": [{"member": "In:Ga:Zn = 3:1:1, cooled at 10 K/ps", "note": "Over 14 values, with a standard error of about 0.09. In 9, the form is shallow in r²SCAN, and may ionise in a larger cell. In 11, the form lies over another that a wider search found at its site. In 14, the form is of a sort that in HSE06 is almost never as stable as charge +1, except in Ga-rich films with no In. In 3, the form leaves a lasting rearrangement of the film. In 1, the form relaxes to another structure in HSE06.", "r²SCAN": -0.45, "LAK": -0.5, "HSE06": -0.48}, {"member": "In:Ga:Zn = 3:2:1, cooled at 10 K/ps", "note": "Over 18 values, with a standard error of about 0.07. In 10, the form is shallow in r²SCAN, and may ionise in a larger cell. In 6, the form lies over another that a wider search found at its site. In 18, the form is of a sort that in HSE06 is almost never as stable as charge +1, except in Ga-rich films with no In. In 7, the form leaves a lasting rearrangement of the film.", "r²SCAN": -0.44, "LAK": -0.47, "HSE06": -0.48}], "agreement": {"margin": 0.12, "all methods": {"on_each_member's_sign": {"agree": 2, "disagree": 0}, "on_each_pair's_order": {"agree": 0, "disagree": 0, "too_close_to_tell": 1}}, "LAK against r²SCAN": {"on_each_member's_sign": {"agree": 2, "disagree": 0}, "on_each_pair's_order": {"agree": 0, "disagree": 0, "too_close_to_tell": 1}, "mean_difference": -0.04, "mean_absolute_difference_as_percent_of_the_mean_size": 9.0, "mean_absolute_difference_in_changes_between_members_as_percent_of_their_mean_size": null}, "HSE06 against r²SCAN": {"on_each_member's_sign": {"agree": 2, "disagree": 0}, "on_each_pair's_order": {"agree": 0, "disagree": 0, "too_close_to_tell": 1}, "mean_difference": -0.035, "mean_absolute_difference_as_percent_of_the_mean_size": 7.9, "mean_absolute_difference_in_changes_between_members_as_percent_of_their_mean_size": null}}}, {"quantity": "the mean over a film of the Ga 2p shift of the nearest metal to an H on metal at charge +1, with the hole, in eV", "methods_and_checks": ["Plane-wave PAW DFT in VASP 6.6.1, with the potentials In_d, Ga_d_GW, Zn, O and H, at 450 eV, in a periodic amorphous cell of about 72 metal atoms, made self-consistent at the one k-point (¼, ¼, ¼). Each run begins with a rough one in PBEsol, which in a charged cell gives a BRMIX warning, as it starts from neutral atoms. Every run is a single point at a structure that r²SCAN relaxed in our DFT code, in a cell that a learned potential had quenched. A defect's structure is a minimum from a search about one site. It needn't be the lowest there, nor its charge the stable one. The cell has one defect for about 100 O, and a uniform background cancels any charge. Its O are matched to the perfect film's by the least movement, which also names any vacant site, and a distance from the defect is from the nearest of that site and its H. r²SCAN and LAK are meta-GGAs, and HSE06 is a screened hybrid. A shift is a core electron's binding energy, as XPS sees it, less its element's mean in the perfect cell. An initial-state shift has no hole, and is that of the depth of r²SCAN's 1s level, for the metals too. A shift with the hole comes from the cost in total energy of taking an electron from one atom's O 1s, In 3d, Ga 2p or Zn 2p shell and out of the cell, while the valence electrons relax, without spin, and the atoms and the other core electrons are held. That cost less the 1s level's depth is set against its mean over eight O, or two atoms of that metal, drawn at random from the perfect cell, and the difference is added to the initial-state shift. A defect's cell is aligned with the perfect one on the levels of the half of the atoms that lie furthest from the defect. The atoms described are any hydroxyl's O, the nearest metal to any H on metal and, where electrons are trapped, the nearby metal or pair of metals whose spheres gain most s electrons in r²SCAN. Beside an H, those must also match the metals that hold the electrons in our DFT code. If that leaves no O or no metal, the most changed one is added, which is that within 4 Å whose 1s level the defect moves most, up or down. In, Ga and Zn count as bonded to O within 2.65, 2.35 and 2.5 Å, and to H within 2.45, 2.2 and 2.25, and H to O within 1.3. An initial-state shift can have the wrong sign beside a defect: in our first 450 or so defects, r²SCAN's hole added 0.4 to 1.0 eV at a hydroxyl, and took 0.3 to 1.0 eV from a metal with trapped electrons, 0.2 ± 0.1 from a hydride's metal and 0.1 ± 0.2 from an O beside a vacancy. Beside a charged defect that was alone, with no free carriers, the shifts would be roughly 0.2 eV higher for each positive charge and lower for each negative one, which can be 100% of them, and that isn't added. The few drawn atoms leave the zero of the shifts with a hole unsure by about 0.04 eV, or 8% of a shift of 0.5 eV. In five defects' cells, a cutoff of 600 eV or four k-points moved r²SCAN's shifts by at most 0.01 eV, or 2% of their mean size. Between gases, such shifts were within about 5% of those of PySCF with all electrons, though each metal had only two or three gases. No larger cell was tried, and no second code has repeated a film. Against hydroxyls' measured O 1s shifts in eight crystalline hydroxides and oxyhydroxides, r²SCAN's were 14% (0.16 eV) off on average, mostly too small, which passes our bar of 25%. LAK's and HSE06's were 12% off. In amorphous InGaZnO₄, ZnGa₂O₄ and ZnAl₂O₄, seven separations of O 1s from a metal's line, less the same in that metal's own oxide, were 92% (0.23 eV) off in r²SCAN, which misses that bar, though the sources themselves scatter by 0.1 to 0.3 eV. The shifts of metal–metal bonds in GaSe and InSe had the right sign and were 33% too small, but are too few for a test. No shift at a vacancy or a hydride was checked. Sites with no such form, which can be most of them, give no value. Two sites that lead to one form count once, and a quantity is over those that have it in all its methods. The methods share their atoms, so they can agree on a difference that is only the sample's scatter."], "members": [{"member": "In:Ga:Zn = 3:1:1, cooled at 10 K/ps", "note": "Over 8 values, with a standard error of about 0.12. In 1, the form leaves a lasting rearrangement of the film.", "r²SCAN": 0.13, "LAK": 0.15, "HSE06": 0.13}, {"member": "In:Ga:Zn = 3:2:1, cooled at 10 K/ps", "note": "Over 13 values, with a standard error of about 0.08. In 3, the form leaves a lasting rearrangement of the film. In 2, the form lies over another that a wider search found at its site.", "r²SCAN": 0.11, "LAK": 0.13, "HSE06": 0.11}], "agreement": {"margin": 0.17, "all methods": {"on_each_member's_sign": {"agree": 0, "disagree": 0, "too_close_to_tell": 2}, "on_each_pair's_order": {"agree": 0, "disagree": 0, "too_close_to_tell": 1}}, "LAK against r²SCAN": {"on_each_member's_sign": {"agree": 0, "disagree": 0, "too_close_to_tell": 2}, "on_each_pair's_order": {"agree": 0, "disagree": 0, "too_close_to_tell": 1}, "mean_difference": 0.02, "mean_absolute_difference_as_percent_of_the_mean_size": null, "mean_absolute_difference_in_changes_between_members_as_percent_of_their_mean_size": null}, "HSE06 against r²SCAN": {"on_each_member's_sign": {"agree": 0, "disagree": 0, "too_close_to_tell": 2}, "on_each_pair's_order": {"agree": 0, "disagree": 0, "too_close_to_tell": 1}, "mean_difference": 0.0, "mean_absolute_difference_as_percent_of_the_mean_size": null, "mean_absolute_difference_in_changes_between_members_as_percent_of_their_mean_size": null}}}, {"quantity": "the mean over a film of the Ga 2p shift of the nearest metal to an H on metal at charge −1 (with two electrons trapped on metals), with the hole, in eV", "methods_and_checks": ["Plane-wave PAW DFT in VASP 6.6.1, with the potentials In_d, Ga_d_GW, Zn, O and H, at 450 eV, in a periodic amorphous cell of about 72 metal atoms, made self-consistent at the one k-point (¼, ¼, ¼). Each run begins with a rough one in PBEsol, which in a charged cell gives a BRMIX warning, as it starts from neutral atoms. Every run is a single point at a structure that r²SCAN relaxed in our DFT code, in a cell that a learned potential had quenched. A defect's structure is a minimum from a search about one site. It needn't be the lowest there, nor its charge the stable one. The cell has one defect for about 100 O, and a uniform background cancels any charge. Its O are matched to the perfect film's by the least movement, which also names any vacant site, and a distance from the defect is from the nearest of that site and its H. r²SCAN and LAK are meta-GGAs, and HSE06 is a screened hybrid. A shift is a core electron's binding energy, as XPS sees it, less its element's mean in the perfect cell. An initial-state shift has no hole, and is that of the depth of r²SCAN's 1s level, for the metals too. A shift with the hole comes from the cost in total energy of taking an electron from one atom's O 1s, In 3d, Ga 2p or Zn 2p shell and out of the cell, while the valence electrons relax, without spin, and the atoms and the other core electrons are held. That cost less the 1s level's depth is set against its mean over eight O, or two atoms of that metal, drawn at random from the perfect cell, and the difference is added to the initial-state shift. A defect's cell is aligned with the perfect one on the levels of the half of the atoms that lie furthest from the defect. The atoms described are any hydroxyl's O, the nearest metal to any H on metal and, where electrons are trapped, the nearby metal or pair of metals whose spheres gain most s electrons in r²SCAN. Beside an H, those must also match the metals that hold the electrons in our DFT code. If that leaves no O or no metal, the most changed one is added, which is that within 4 Å whose 1s level the defect moves most, up or down. In, Ga and Zn count as bonded to O within 2.65, 2.35 and 2.5 Å, and to H within 2.45, 2.2 and 2.25, and H to O within 1.3. An initial-state shift can have the wrong sign beside a defect: in our first 450 or so defects, r²SCAN's hole added 0.4 to 1.0 eV at a hydroxyl, and took 0.3 to 1.0 eV from a metal with trapped electrons, 0.2 ± 0.1 from a hydride's metal and 0.1 ± 0.2 from an O beside a vacancy. Beside a charged defect that was alone, with no free carriers, the shifts would be roughly 0.2 eV higher for each positive charge and lower for each negative one, which can be 100% of them, and that isn't added. The few drawn atoms leave the zero of the shifts with a hole unsure by about 0.04 eV, or 8% of a shift of 0.5 eV. In five defects' cells, a cutoff of 600 eV or four k-points moved r²SCAN's shifts by at most 0.01 eV, or 2% of their mean size. Between gases, such shifts were within about 5% of those of PySCF with all electrons, though each metal had only two or three gases. No larger cell was tried, and no second code has repeated a film. Against hydroxyls' measured O 1s shifts in eight crystalline hydroxides and oxyhydroxides, r²SCAN's were 14% (0.16 eV) off on average, mostly too small, which passes our bar of 25%. LAK's and HSE06's were 12% off. In amorphous InGaZnO₄, ZnGa₂O₄ and ZnAl₂O₄, seven separations of O 1s from a metal's line, less the same in that metal's own oxide, were 92% (0.23 eV) off in r²SCAN, which misses that bar, though the sources themselves scatter by 0.1 to 0.3 eV. The shifts of metal–metal bonds in GaSe and InSe had the right sign and were 33% too small, but are too few for a test. No shift at a vacancy or a hydride was checked. Sites with no such form, which can be most of them, give no value. Two sites that lead to one form count once, and a quantity is over those that have it in all its methods. The methods share their atoms, so they can agree on a difference that is only the sample's scatter."], "members": [{"member": "In:Ga:Zn = 3:1:1, cooled at 10 K/ps", "note": "Over 5 values, with a standard error of about 0.12. In 3, the form is shallow in r²SCAN, and may ionise in a larger cell. In 5, the form is of a sort that in HSE06 is almost never as stable as charge +1, except in Ga-rich films with no In. In 1, the form leaves a lasting rearrangement of the film. In 4, the form lies over another that a wider search found at its site.", "r²SCAN": -0.23, "LAK": -0.24, "HSE06": -0.26}, {"member": "In:Ga:Zn = 3:2:1, cooled at 10 K/ps", "note": "Over 15 values, with a standard error of about 0.09. In 11, the form is shallow in r²SCAN, and may ionise in a larger cell. In 7, the form lies over another that a wider search found at its site. In 15, the form is of a sort that in HSE06 is almost never as stable as charge +1, except in Ga-rich films with no In. In 4, the form leaves a lasting rearrangement of the film.", "r²SCAN": -0.06, "LAK": -0.06, "HSE06": -0.07}], "agreement": {"margin": 0.16, "all methods": {"on_each_member's_sign": {"agree": 1, "disagree": 0, "too_close_to_tell": 1}, "on_each_pair's_order": {"agree": 1, "disagree": 0}}, "LAK against r²SCAN": {"on_each_member's_sign": {"agree": 1, "disagree": 0, "too_close_to_tell": 1}, "on_each_pair's_order": {"agree": 1, "disagree": 0}, "mean_difference": -0.005, "mean_absolute_difference_as_percent_of_the_mean_size": null, "mean_absolute_difference_in_changes_between_members_as_percent_of_their_mean_size": 5.9}, "HSE06 against r²SCAN": {"on_each_member's_sign": {"agree": 1, "disagree": 0, "too_close_to_tell": 1}, "on_each_pair's_order": {"agree": 1, "disagree": 0}, "mean_difference": -0.02, "mean_absolute_difference_as_percent_of_the_mean_size": null, "mean_absolute_difference_in_changes_between_members_as_percent_of_their_mean_size": 11.8}}}, {"quantity": "the mean over a film of the In 3d shift of a metal with a share of the trapped electrons at charge −1 (with two electrons trapped on metals), with the hole, in eV", "methods_and_checks": ["Plane-wave PAW DFT in VASP 6.6.1, with the potentials In_d, Ga_d_GW, Zn, O and H, at 450 eV, in a periodic amorphous cell of about 72 metal atoms, made self-consistent at the one k-point (¼, ¼, ¼). Each run begins with a rough one in PBEsol, which in a charged cell gives a BRMIX warning, as it starts from neutral atoms. Every run is a single point at a structure that r²SCAN relaxed in our DFT code, in a cell that a learned potential had quenched. A defect's structure is a minimum from a search about one site. It needn't be the lowest there, nor its charge the stable one. The cell has one defect for about 100 O, and a uniform background cancels any charge. Its O are matched to the perfect film's by the least movement, which also names any vacant site, and a distance from the defect is from the nearest of that site and its H. r²SCAN and LAK are meta-GGAs, and HSE06 is a screened hybrid. A shift is a core electron's binding energy, as XPS sees it, less its element's mean in the perfect cell. An initial-state shift has no hole, and is that of the depth of r²SCAN's 1s level, for the metals too. A shift with the hole comes from the cost in total energy of taking an electron from one atom's O 1s, In 3d, Ga 2p or Zn 2p shell and out of the cell, while the valence electrons relax, without spin, and the atoms and the other core electrons are held. That cost less the 1s level's depth is set against its mean over eight O, or two atoms of that metal, drawn at random from the perfect cell, and the difference is added to the initial-state shift. A defect's cell is aligned with the perfect one on the levels of the half of the atoms that lie furthest from the defect. The atoms described are any hydroxyl's O, the nearest metal to any H on metal and, where electrons are trapped, the nearby metal or pair of metals whose spheres gain most s electrons in r²SCAN. Beside an H, those must also match the metals that hold the electrons in our DFT code. If that leaves no O or no metal, the most changed one is added, which is that within 4 Å whose 1s level the defect moves most, up or down. In, Ga and Zn count as bonded to O within 2.65, 2.35 and 2.5 Å, and to H within 2.45, 2.2 and 2.25, and H to O within 1.3. An initial-state shift can have the wrong sign beside a defect: in our first 450 or so defects, r²SCAN's hole added 0.4 to 1.0 eV at a hydroxyl, and took 0.3 to 1.0 eV from a metal with trapped electrons, 0.2 ± 0.1 from a hydride's metal and 0.1 ± 0.2 from an O beside a vacancy. Beside a charged defect that was alone, with no free carriers, the shifts would be roughly 0.2 eV higher for each positive charge and lower for each negative one, which can be 100% of them, and that isn't added. The few drawn atoms leave the zero of the shifts with a hole unsure by about 0.04 eV, or 8% of a shift of 0.5 eV. In five defects' cells, a cutoff of 600 eV or four k-points moved r²SCAN's shifts by at most 0.01 eV, or 2% of their mean size. Between gases, such shifts were within about 5% of those of PySCF with all electrons, though each metal had only two or three gases. No larger cell was tried, and no second code has repeated a film. Against hydroxyls' measured O 1s shifts in eight crystalline hydroxides and oxyhydroxides, r²SCAN's were 14% (0.16 eV) off on average, mostly too small, which passes our bar of 25%. LAK's and HSE06's were 12% off. In amorphous InGaZnO₄, ZnGa₂O₄ and ZnAl₂O₄, seven separations of O 1s from a metal's line, less the same in that metal's own oxide, were 92% (0.23 eV) off in r²SCAN, which misses that bar, though the sources themselves scatter by 0.1 to 0.3 eV. The shifts of metal–metal bonds in GaSe and InSe had the right sign and were 33% too small, but are too few for a test. No shift at a vacancy or a hydride was checked. Sites with no such form, which can be most of them, give no value. Two sites that lead to one form count once, and a quantity is over those that have it in all its methods. The methods share their atoms, so they can agree on a difference that is only the sample's scatter."], "members": [{"member": "In:Ga:Zn = 3:1:1, cooled at 10 K/ps", "note": "Over 33 values, with a standard error of about 0.04. In 24, the form is shallow in r²SCAN, and may ionise in a larger cell. In 33, the form is of a sort that in HSE06 is almost never as stable as charge +1, except in Ga-rich films with no In. In 17, the form lies over another that a wider search found at its site. In 4, the form leaves a lasting rearrangement of the film.", "r²SCAN": -0.42, "LAK": -0.44, "HSE06": -0.48}, {"member": "In:Ga:Zn = 3:2:1, cooled at 10 K/ps", "note": "Over 39 values, with a standard error of about 0.05. In 28, the form is shallow in r²SCAN, and may ionise in a larger cell. In 18, the form lies over another that a wider search found at its site. In 39, the form is of a sort that in HSE06 is almost never as stable as charge +1, except in Ga-rich films with no In. In 10, the form leaves a lasting rearrangement of the film.", "r²SCAN": -0.43, "LAK": -0.45, "HSE06": -0.49}], "agreement": {"margin": 0.07, "all methods": {"on_each_member's_sign": {"agree": 2, "disagree": 0}, "on_each_pair's_order": {"agree": 0, "disagree": 0, "too_close_to_tell": 1}}, "LAK against r²SCAN": {"on_each_member's_sign": {"agree": 2, "disagree": 0}, "on_each_pair's_order": {"agree": 0, "disagree": 0, "too_close_to_tell": 1}, "mean_difference": -0.02, "mean_absolute_difference_as_percent_of_the_mean_size": 4.7, "mean_absolute_difference_in_changes_between_members_as_percent_of_their_mean_size": null}, "HSE06 against r²SCAN": {"on_each_member's_sign": {"agree": 2, "disagree": 0}, "on_each_pair's_order": {"agree": 0, "disagree": 0, "too_close_to_tell": 1}, "mean_difference": -0.06, "mean_absolute_difference_as_percent_of_the_mean_size": 14.1, "mean_absolute_difference_in_changes_between_members_as_percent_of_their_mean_size": null}}}, {"quantity": "the mean over a film of the In 3d shift of the nearest metal to an H on metal at charge +1, with the hole, in eV", "methods_and_checks": ["Plane-wave PAW DFT in VASP 6.6.1, with the potentials In_d, Ga_d_GW, Zn, O and H, at 450 eV, in a periodic amorphous cell of about 72 metal atoms, made self-consistent at the one k-point (¼, ¼, ¼). Each run begins with a rough one in PBEsol, which in a charged cell gives a BRMIX warning, as it starts from neutral atoms. Every run is a single point at a structure that r²SCAN relaxed in our DFT code, in a cell that a learned potential had quenched. A defect's structure is a minimum from a search about one site. It needn't be the lowest there, nor its charge the stable one. The cell has one defect for about 100 O, and a uniform background cancels any charge. Its O are matched to the perfect film's by the least movement, which also names any vacant site, and a distance from the defect is from the nearest of that site and its H. r²SCAN and LAK are meta-GGAs, and HSE06 is a screened hybrid. A shift is a core electron's binding energy, as XPS sees it, less its element's mean in the perfect cell. An initial-state shift has no hole, and is that of the depth of r²SCAN's 1s level, for the metals too. A shift with the hole comes from the cost in total energy of taking an electron from one atom's O 1s, In 3d, Ga 2p or Zn 2p shell and out of the cell, while the valence electrons relax, without spin, and the atoms and the other core electrons are held. That cost less the 1s level's depth is set against its mean over eight O, or two atoms of that metal, drawn at random from the perfect cell, and the difference is added to the initial-state shift. A defect's cell is aligned with the perfect one on the levels of the half of the atoms that lie furthest from the defect. The atoms described are any hydroxyl's O, the nearest metal to any H on metal and, where electrons are trapped, the nearby metal or pair of metals whose spheres gain most s electrons in r²SCAN. Beside an H, those must also match the metals that hold the electrons in our DFT code. If that leaves no O or no metal, the most changed one is added, which is that within 4 Å whose 1s level the defect moves most, up or down. In, Ga and Zn count as bonded to O within 2.65, 2.35 and 2.5 Å, and to H within 2.45, 2.2 and 2.25, and H to O within 1.3. An initial-state shift can have the wrong sign beside a defect: in our first 450 or so defects, r²SCAN's hole added 0.4 to 1.0 eV at a hydroxyl, and took 0.3 to 1.0 eV from a metal with trapped electrons, 0.2 ± 0.1 from a hydride's metal and 0.1 ± 0.2 from an O beside a vacancy. Beside a charged defect that was alone, with no free carriers, the shifts would be roughly 0.2 eV higher for each positive charge and lower for each negative one, which can be 100% of them, and that isn't added. The few drawn atoms leave the zero of the shifts with a hole unsure by about 0.04 eV, or 8% of a shift of 0.5 eV. In five defects' cells, a cutoff of 600 eV or four k-points moved r²SCAN's shifts by at most 0.01 eV, or 2% of their mean size. Between gases, such shifts were within about 5% of those of PySCF with all electrons, though each metal had only two or three gases. No larger cell was tried, and no second code has repeated a film. Against hydroxyls' measured O 1s shifts in eight crystalline hydroxides and oxyhydroxides, r²SCAN's were 14% (0.16 eV) off on average, mostly too small, which passes our bar of 25%. LAK's and HSE06's were 12% off. In amorphous InGaZnO₄, ZnGa₂O₄ and ZnAl₂O₄, seven separations of O 1s from a metal's line, less the same in that metal's own oxide, were 92% (0.23 eV) off in r²SCAN, which misses that bar, though the sources themselves scatter by 0.1 to 0.3 eV. The shifts of metal–metal bonds in GaSe and InSe had the right sign and were 33% too small, but are too few for a test. No shift at a vacancy or a hydride was checked. Sites with no such form, which can be most of them, give no value. Two sites that lead to one form count once, and a quantity is over those that have it in all its methods. The methods share their atoms, so they can agree on a difference that is only the sample's scatter."], "members": [{"member": "In:Ga:Zn = 3:1:1, cooled at 10 K/ps", "note": "Over 10 values, with a standard error of about 0.06. In 3, the form leaves a lasting rearrangement of the film.", "r²SCAN": 0.14, "LAK": 0.14, "HSE06": 0.15}, {"member": "In:Ga:Zn = 3:2:1, cooled at 10 K/ps", "note": "Over 10 values, with a standard error of about 0.09. In 1, the form leaves a lasting rearrangement of the film.", "r²SCAN": 0.09, "LAK": 0.09, "HSE06": 0.08}], "agreement": {"margin": 0.13, "all methods": {"on_each_member's_sign": {"agree": 1, "disagree": 0, "too_close_to_tell": 1}, "on_each_pair's_order": {"agree": 0, "disagree": 0, "too_close_to_tell": 1}}, "LAK against r²SCAN": {"on_each_member's_sign": {"agree": 1, "disagree": 0, "too_close_to_tell": 1}, "on_each_pair's_order": {"agree": 0, "disagree": 0, "too_close_to_tell": 1}, "mean_difference": 0.0, "mean_absolute_difference_as_percent_of_the_mean_size": null, "mean_absolute_difference_in_changes_between_members_as_percent_of_their_mean_size": null}, "HSE06 against r²SCAN": {"on_each_member's_sign": {"agree": 1, "disagree": 0, "too_close_to_tell": 1}, "on_each_pair's_order": {"agree": 0, "disagree": 0, "too_close_to_tell": 1}, "mean_difference": 0.0, "mean_absolute_difference_as_percent_of_the_mean_size": null, "mean_absolute_difference_in_changes_between_members_as_percent_of_their_mean_size": null}}}, {"quantity": "the mean over a film of the In 3d shift of the nearest metal to an H on metal at charge −1 (with two electrons trapped on metals), with the hole, in eV", "methods_and_checks": ["Plane-wave PAW DFT in VASP 6.6.1, with the potentials In_d, Ga_d_GW, Zn, O and H, at 450 eV, in a periodic amorphous cell of about 72 metal atoms, made self-consistent at the one k-point (¼, ¼, ¼). Each run begins with a rough one in PBEsol, which in a charged cell gives a BRMIX warning, as it starts from neutral atoms. Every run is a single point at a structure that r²SCAN relaxed in our DFT code, in a cell that a learned potential had quenched. A defect's structure is a minimum from a search about one site. It needn't be the lowest there, nor its charge the stable one. The cell has one defect for about 100 O, and a uniform background cancels any charge. Its O are matched to the perfect film's by the least movement, which also names any vacant site, and a distance from the defect is from the nearest of that site and its H. r²SCAN and LAK are meta-GGAs, and HSE06 is a screened hybrid. A shift is a core electron's binding energy, as XPS sees it, less its element's mean in the perfect cell. An initial-state shift has no hole, and is that of the depth of r²SCAN's 1s level, for the metals too. A shift with the hole comes from the cost in total energy of taking an electron from one atom's O 1s, In 3d, Ga 2p or Zn 2p shell and out of the cell, while the valence electrons relax, without spin, and the atoms and the other core electrons are held. That cost less the 1s level's depth is set against its mean over eight O, or two atoms of that metal, drawn at random from the perfect cell, and the difference is added to the initial-state shift. A defect's cell is aligned with the perfect one on the levels of the half of the atoms that lie furthest from the defect. The atoms described are any hydroxyl's O, the nearest metal to any H on metal and, where electrons are trapped, the nearby metal or pair of metals whose spheres gain most s electrons in r²SCAN. Beside an H, those must also match the metals that hold the electrons in our DFT code. If that leaves no O or no metal, the most changed one is added, which is that within 4 Å whose 1s level the defect moves most, up or down. In, Ga and Zn count as bonded to O within 2.65, 2.35 and 2.5 Å, and to H within 2.45, 2.2 and 2.25, and H to O within 1.3. An initial-state shift can have the wrong sign beside a defect: in our first 450 or so defects, r²SCAN's hole added 0.4 to 1.0 eV at a hydroxyl, and took 0.3 to 1.0 eV from a metal with trapped electrons, 0.2 ± 0.1 from a hydride's metal and 0.1 ± 0.2 from an O beside a vacancy. Beside a charged defect that was alone, with no free carriers, the shifts would be roughly 0.2 eV higher for each positive charge and lower for each negative one, which can be 100% of them, and that isn't added. The few drawn atoms leave the zero of the shifts with a hole unsure by about 0.04 eV, or 8% of a shift of 0.5 eV. In five defects' cells, a cutoff of 600 eV or four k-points moved r²SCAN's shifts by at most 0.01 eV, or 2% of their mean size. Between gases, such shifts were within about 5% of those of PySCF with all electrons, though each metal had only two or three gases. No larger cell was tried, and no second code has repeated a film. Against hydroxyls' measured O 1s shifts in eight crystalline hydroxides and oxyhydroxides, r²SCAN's were 14% (0.16 eV) off on average, mostly too small, which passes our bar of 25%. LAK's and HSE06's were 12% off. In amorphous InGaZnO₄, ZnGa₂O₄ and ZnAl₂O₄, seven separations of O 1s from a metal's line, less the same in that metal's own oxide, were 92% (0.23 eV) off in r²SCAN, which misses that bar, though the sources themselves scatter by 0.1 to 0.3 eV. The shifts of metal–metal bonds in GaSe and InSe had the right sign and were 33% too small, but are too few for a test. No shift at a vacancy or a hydride was checked. Sites with no such form, which can be most of them, give no value. Two sites that lead to one form count once, and a quantity is over those that have it in all its methods. The methods share their atoms, so they can agree on a difference that is only the sample's scatter."], "members": [{"member": "In:Ga:Zn = 3:1:1, cooled at 10 K/ps", "note": "Over 11 values, with a standard error of about 0.06. In 9, the form is shallow in r²SCAN, and may ionise in a larger cell. In 11, the form is of a sort that in HSE06 is almost never as stable as charge +1, except in Ga-rich films with no In. In 6, the form lies over another that a wider search found at its site. In 1, the form leaves a lasting rearrangement of the film.", "r²SCAN": -0.02, "LAK": -0.03, "HSE06": -0.05}, {"member": "In:Ga:Zn = 3:2:1, cooled at 10 K/ps", "note": "Over 12 values, with a standard error of about 0.07. In 8, the form is shallow in r²SCAN, and may ionise in a larger cell. In 5, the form lies over another that a wider search found at its site. In 12, the form is of a sort that in HSE06 is almost never as stable as charge +1, except in Ga-rich films with no In. In 4, the form leaves a lasting rearrangement of the film.", "r²SCAN": -0.12, "LAK": -0.14, "HSE06": -0.15}], "agreement": {"margin": 0.1, "all methods": {"on_each_member's_sign": {"agree": 1, "disagree": 0, "too_close_to_tell": 1}, "on_each_pair's_order": {"agree": 0, "disagree": 0, "too_close_to_tell": 1}}, "LAK against r²SCAN": {"on_each_member's_sign": {"agree": 1, "disagree": 0, "too_close_to_tell": 1}, "on_each_pair's_order": {"agree": 0, "disagree": 0, "too_close_to_tell": 1}, "mean_difference": -0.015, "mean_absolute_difference_as_percent_of_the_mean_size": null, "mean_absolute_difference_in_changes_between_members_as_percent_of_their_mean_size": null}, "HSE06 against r²SCAN": {"on_each_member's_sign": {"agree": 1, "disagree": 0, "too_close_to_tell": 1}, "on_each_pair's_order": {"agree": 0, "disagree": 0, "too_close_to_tell": 1}, "mean_difference": -0.03, "mean_absolute_difference_as_percent_of_the_mean_size": null, "mean_absolute_difference_in_changes_between_members_as_percent_of_their_mean_size": null}}}, {"quantity": "the mean over a film of the O 1s shift of the most changed O within 4 Å at charge +1, with the hole, in eV", "methods_and_checks": ["Plane-wave PAW DFT in VASP 6.6.1, with the potentials In_d, Ga_d_GW, Zn, O and H, at 450 eV, in a periodic amorphous cell of about 72 metal atoms, made self-consistent at the one k-point (¼, ¼, ¼). Each run begins with a rough one in PBEsol, which in a charged cell gives a BRMIX warning, as it starts from neutral atoms. Every run is a single point at a structure that r²SCAN relaxed in our DFT code, in a cell that a learned potential had quenched. A defect's structure is a minimum from a search about one site. It needn't be the lowest there, nor its charge the stable one. The cell has one defect for about 100 O, and a uniform background cancels any charge. Its O are matched to the perfect film's by the least movement, which also names any vacant site, and a distance from the defect is from the nearest of that site and its H. r²SCAN and LAK are meta-GGAs, and HSE06 is a screened hybrid. A shift is a core electron's binding energy, as XPS sees it, less its element's mean in the perfect cell. An initial-state shift has no hole, and is that of the depth of r²SCAN's 1s level, for the metals too. A shift with the hole comes from the cost in total energy of taking an electron from one atom's O 1s, In 3d, Ga 2p or Zn 2p shell and out of the cell, while the valence electrons relax, without spin, and the atoms and the other core electrons are held. That cost less the 1s level's depth is set against its mean over eight O, or two atoms of that metal, drawn at random from the perfect cell, and the difference is added to the initial-state shift. A defect's cell is aligned with the perfect one on the levels of the half of the atoms that lie furthest from the defect. The atoms described are any hydroxyl's O, the nearest metal to any H on metal and, where electrons are trapped, the nearby metal or pair of metals whose spheres gain most s electrons in r²SCAN. Beside an H, those must also match the metals that hold the electrons in our DFT code. If that leaves no O or no metal, the most changed one is added, which is that within 4 Å whose 1s level the defect moves most, up or down. In, Ga and Zn count as bonded to O within 2.65, 2.35 and 2.5 Å, and to H within 2.45, 2.2 and 2.25, and H to O within 1.3. An initial-state shift can have the wrong sign beside a defect: in our first 450 or so defects, r²SCAN's hole added 0.4 to 1.0 eV at a hydroxyl, and took 0.3 to 1.0 eV from a metal with trapped electrons, 0.2 ± 0.1 from a hydride's metal and 0.1 ± 0.2 from an O beside a vacancy. Beside a charged defect that was alone, with no free carriers, the shifts would be roughly 0.2 eV higher for each positive charge and lower for each negative one, which can be 100% of them, and that isn't added. The few drawn atoms leave the zero of the shifts with a hole unsure by about 0.04 eV, or 8% of a shift of 0.5 eV. In five defects' cells, a cutoff of 600 eV or four k-points moved r²SCAN's shifts by at most 0.01 eV, or 2% of their mean size. Between gases, such shifts were within about 5% of those of PySCF with all electrons, though each metal had only two or three gases. No larger cell was tried, and no second code has repeated a film. Against hydroxyls' measured O 1s shifts in eight crystalline hydroxides and oxyhydroxides, r²SCAN's were 14% (0.16 eV) off on average, mostly too small, which passes our bar of 25%. LAK's and HSE06's were 12% off. In amorphous InGaZnO₄, ZnGa₂O₄ and ZnAl₂O₄, seven separations of O 1s from a metal's line, less the same in that metal's own oxide, were 92% (0.23 eV) off in r²SCAN, which misses that bar, though the sources themselves scatter by 0.1 to 0.3 eV. The shifts of metal–metal bonds in GaSe and InSe had the right sign and were 33% too small, but are too few for a test. No shift at a vacancy or a hydride was checked. Sites with no such form, which can be most of them, give no value. Two sites that lead to one form count once, and a quantity is over those that have it in all its methods. The methods share their atoms, so they can agree on a difference that is only the sample's scatter."], "members": [{"member": "In:Ga:Zn = 3:1:1, cooled at 10 K/ps", "note": "Over 24 values, with a standard error of about 0.09. In 4, the form leaves a lasting rearrangement of the film.", "r²SCAN": 0.13, "LAK": 0.12, "HSE06": 0.13}, {"member": "In:Ga:Zn = 3:2:1, cooled at 10 K/ps", "note": "Over 25 values, with a standard error of about 0.11. In 5, the form leaves a lasting rearrangement of the film. In 2, the form lies over another that a wider search found at its site.", "r²SCAN": 0.46, "LAK": 0.47, "HSE06": 0.48}], "agreement": {"margin": 0.16, "all methods": {"on_each_member's_sign": {"agree": 1, "disagree": 0, "too_close_to_tell": 1}, "on_each_pair's_order": {"agree": 1, "disagree": 0}}, "LAK against r²SCAN": {"on_each_member's_sign": {"agree": 1, "disagree": 0, "too_close_to_tell": 1}, "on_each_pair's_order": {"agree": 1, "disagree": 0}, "mean_difference": 0.0, "mean_absolute_difference_as_percent_of_the_mean_size": 3.4, "mean_absolute_difference_in_changes_between_members_as_percent_of_their_mean_size": 6.1}, "HSE06 against r²SCAN": {"on_each_member's_sign": {"agree": 1, "disagree": 0, "too_close_to_tell": 1}, "on_each_pair's_order": {"agree": 1, "disagree": 0}, "mean_difference": 0.01, "mean_absolute_difference_as_percent_of_the_mean_size": 3.4, "mean_absolute_difference_in_changes_between_members_as_percent_of_their_mean_size": 6.1}}}, {"quantity": "the mean over a film of the O 1s shift of the most changed O within 4 Å at charge −1 (with two electrons trapped on metals), with the hole, in eV", "methods_and_checks": ["Plane-wave PAW DFT in VASP 6.6.1, with the potentials In_d, Ga_d_GW, Zn, O and H, at 450 eV, in a periodic amorphous cell of about 72 metal atoms, made self-consistent at the one k-point (¼, ¼, ¼). Each run begins with a rough one in PBEsol, which in a charged cell gives a BRMIX warning, as it starts from neutral atoms. Every run is a single point at a structure that r²SCAN relaxed in our DFT code, in a cell that a learned potential had quenched. A defect's structure is a minimum from a search about one site. It needn't be the lowest there, nor its charge the stable one. The cell has one defect for about 100 O, and a uniform background cancels any charge. Its O are matched to the perfect film's by the least movement, which also names any vacant site, and a distance from the defect is from the nearest of that site and its H. r²SCAN and LAK are meta-GGAs, and HSE06 is a screened hybrid. A shift is a core electron's binding energy, as XPS sees it, less its element's mean in the perfect cell. An initial-state shift has no hole, and is that of the depth of r²SCAN's 1s level, for the metals too. A shift with the hole comes from the cost in total energy of taking an electron from one atom's O 1s, In 3d, Ga 2p or Zn 2p shell and out of the cell, while the valence electrons relax, without spin, and the atoms and the other core electrons are held. That cost less the 1s level's depth is set against its mean over eight O, or two atoms of that metal, drawn at random from the perfect cell, and the difference is added to the initial-state shift. A defect's cell is aligned with the perfect one on the levels of the half of the atoms that lie furthest from the defect. The atoms described are any hydroxyl's O, the nearest metal to any H on metal and, where electrons are trapped, the nearby metal or pair of metals whose spheres gain most s electrons in r²SCAN. Beside an H, those must also match the metals that hold the electrons in our DFT code. If that leaves no O or no metal, the most changed one is added, which is that within 4 Å whose 1s level the defect moves most, up or down. In, Ga and Zn count as bonded to O within 2.65, 2.35 and 2.5 Å, and to H within 2.45, 2.2 and 2.25, and H to O within 1.3. An initial-state shift can have the wrong sign beside a defect: in our first 450 or so defects, r²SCAN's hole added 0.4 to 1.0 eV at a hydroxyl, and took 0.3 to 1.0 eV from a metal with trapped electrons, 0.2 ± 0.1 from a hydride's metal and 0.1 ± 0.2 from an O beside a vacancy. Beside a charged defect that was alone, with no free carriers, the shifts would be roughly 0.2 eV higher for each positive charge and lower for each negative one, which can be 100% of them, and that isn't added. The few drawn atoms leave the zero of the shifts with a hole unsure by about 0.04 eV, or 8% of a shift of 0.5 eV. In five defects' cells, a cutoff of 600 eV or four k-points moved r²SCAN's shifts by at most 0.01 eV, or 2% of their mean size. Between gases, such shifts were within about 5% of those of PySCF with all electrons, though each metal had only two or three gases. No larger cell was tried, and no second code has repeated a film. Against hydroxyls' measured O 1s shifts in eight crystalline hydroxides and oxyhydroxides, r²SCAN's were 14% (0.16 eV) off on average, mostly too small, which passes our bar of 25%. LAK's and HSE06's were 12% off. In amorphous InGaZnO₄, ZnGa₂O₄ and ZnAl₂O₄, seven separations of O 1s from a metal's line, less the same in that metal's own oxide, were 92% (0.23 eV) off in r²SCAN, which misses that bar, though the sources themselves scatter by 0.1 to 0.3 eV. The shifts of metal–metal bonds in GaSe and InSe had the right sign and were 33% too small, but are too few for a test. No shift at a vacancy or a hydride was checked. Sites with no such form, which can be most of them, give no value. Two sites that lead to one form count once, and a quantity is over those that have it in all its methods. The methods share their atoms, so they can agree on a difference that is only the sample's scatter."], "members": [{"member": "In:Ga:Zn = 3:1:1, cooled at 10 K/ps", "note": "Over 30 values, with a standard error of about 0.09. In 23, the form is shallow in r²SCAN, and may ionise in a larger cell. In 30, the form is of a sort that in HSE06 is almost never as stable as charge +1, except in Ga-rich films with no In. In 17, the form lies over another that a wider search found at its site. In 4, the form leaves a lasting rearrangement of the film. In 1, the form relaxes to another structure in HSE06.", "r²SCAN": -0.41, "LAK": -0.43, "HSE06": -0.44}, {"member": "In:Ga:Zn = 3:2:1, cooled at 10 K/ps", "note": "Over 32 values, with a standard error of about 0.09. In 22, the form is shallow in r²SCAN, and may ionise in a larger cell. In 14, the form lies over another that a wider search found at its site. In 32, the form is of a sort that in HSE06 is almost never as stable as charge +1, except in Ga-rich films with no In. In 9, the form leaves a lasting rearrangement of the film.", "r²SCAN": -0.31, "LAK": -0.33, "HSE06": -0.33}], "agreement": {"margin": 0.13, "all methods": {"on_each_member's_sign": {"agree": 2, "disagree": 0}, "on_each_pair's_order": {"agree": 0, "disagree": 0, "too_close_to_tell": 1}}, "LAK against r²SCAN": {"on_each_member's_sign": {"agree": 2, "disagree": 0}, "on_each_pair's_order": {"agree": 0, "disagree": 0, "too_close_to_tell": 1}, "mean_difference": -0.02, "mean_absolute_difference_as_percent_of_the_mean_size": 5.6, "mean_absolute_difference_in_changes_between_members_as_percent_of_their_mean_size": null}, "HSE06 against r²SCAN": {"on_each_member's_sign": {"agree": 2, "disagree": 0}, "on_each_pair's_order": {"agree": 0, "disagree": 0, "too_close_to_tell": 1}, "mean_difference": -0.025, "mean_absolute_difference_as_percent_of_the_mean_size": 6.9, "mean_absolute_difference_in_changes_between_members_as_percent_of_their_mean_size": null}}}, {"quantity": "the mean over a film of the Zn 2p shift of the nearest metal to an H on metal at charge −1 (with two electrons trapped on metals), with the hole, in eV", "methods_and_checks": ["Plane-wave PAW DFT in VASP 6.6.1, with the potentials In_d, Ga_d_GW, Zn, O and H, at 450 eV, in a periodic amorphous cell of about 72 metal atoms, made self-consistent at the one k-point (¼, ¼, ¼). Each run begins with a rough one in PBEsol, which in a charged cell gives a BRMIX warning, as it starts from neutral atoms. Every run is a single point at a structure that r²SCAN relaxed in our DFT code, in a cell that a learned potential had quenched. A defect's structure is a minimum from a search about one site. It needn't be the lowest there, nor its charge the stable one. The cell has one defect for about 100 O, and a uniform background cancels any charge. Its O are matched to the perfect film's by the least movement, which also names any vacant site, and a distance from the defect is from the nearest of that site and its H. r²SCAN and LAK are meta-GGAs, and HSE06 is a screened hybrid. A shift is a core electron's binding energy, as XPS sees it, less its element's mean in the perfect cell. An initial-state shift has no hole, and is that of the depth of r²SCAN's 1s level, for the metals too. A shift with the hole comes from the cost in total energy of taking an electron from one atom's O 1s, In 3d, Ga 2p or Zn 2p shell and out of the cell, while the valence electrons relax, without spin, and the atoms and the other core electrons are held. That cost less the 1s level's depth is set against its mean over eight O, or two atoms of that metal, drawn at random from the perfect cell, and the difference is added to the initial-state shift. A defect's cell is aligned with the perfect one on the levels of the half of the atoms that lie furthest from the defect. The atoms described are any hydroxyl's O, the nearest metal to any H on metal and, where electrons are trapped, the nearby metal or pair of metals whose spheres gain most s electrons in r²SCAN. Beside an H, those must also match the metals that hold the electrons in our DFT code. If that leaves no O or no metal, the most changed one is added, which is that within 4 Å whose 1s level the defect moves most, up or down. In, Ga and Zn count as bonded to O within 2.65, 2.35 and 2.5 Å, and to H within 2.45, 2.2 and 2.25, and H to O within 1.3. An initial-state shift can have the wrong sign beside a defect: in our first 450 or so defects, r²SCAN's hole added 0.4 to 1.0 eV at a hydroxyl, and took 0.3 to 1.0 eV from a metal with trapped electrons, 0.2 ± 0.1 from a hydride's metal and 0.1 ± 0.2 from an O beside a vacancy. Beside a charged defect that was alone, with no free carriers, the shifts would be roughly 0.2 eV higher for each positive charge and lower for each negative one, which can be 100% of them, and that isn't added. The few drawn atoms leave the zero of the shifts with a hole unsure by about 0.04 eV, or 8% of a shift of 0.5 eV. In five defects' cells, a cutoff of 600 eV or four k-points moved r²SCAN's shifts by at most 0.01 eV, or 2% of their mean size. Between gases, such shifts were within about 5% of those of PySCF with all electrons, though each metal had only two or three gases. No larger cell was tried, and no second code has repeated a film. Against hydroxyls' measured O 1s shifts in eight crystalline hydroxides and oxyhydroxides, r²SCAN's were 14% (0.16 eV) off on average, mostly too small, which passes our bar of 25%. LAK's and HSE06's were 12% off. In amorphous InGaZnO₄, ZnGa₂O₄ and ZnAl₂O₄, seven separations of O 1s from a metal's line, less the same in that metal's own oxide, were 92% (0.23 eV) off in r²SCAN, which misses that bar, though the sources themselves scatter by 0.1 to 0.3 eV. The shifts of metal–metal bonds in GaSe and InSe had the right sign and were 33% too small, but are too few for a test. No shift at a vacancy or a hydride was checked. Sites with no such form, which can be most of them, give no value. Two sites that lead to one form count once, and a quantity is over those that have it in all its methods. The methods share their atoms, so they can agree on a difference that is only the sample's scatter."], "members": [{"member": "In:Ga:Zn = 3:1:1, cooled at 10 K/ps", "note": "Over 14 values, with a standard error of about 0.08. In 14, the form is of a sort that in HSE06 is almost never as stable as charge +1, except in Ga-rich films with no In. In 11, the form is shallow in r²SCAN, and may ionise in a larger cell. In 7, the form lies over another that a wider search found at its site. In 2, the form leaves a lasting rearrangement of the film. In 1, the form relaxes to another structure in HSE06.", "r²SCAN": 0.02, "LAK": -0.02, "HSE06": -0.02}, {"member": "In:Ga:Zn = 3:2:1, cooled at 10 K/ps", "note": "Over 4 values, with a standard error of about 0.18. In 4, the form is of a sort that in HSE06 is almost never as stable as charge +1, except in Ga-rich films with no In. In 3, the form is shallow in r²SCAN, and may ionise in a larger cell. In 2, the form lies over another that a wider search found at its site. In 1, the form leaves a lasting rearrangement of the film.", "r²SCAN": -0.01, "LAK": -0.04, "HSE06": -0.03}], "agreement": {"margin": 0.25, "all methods": {"on_each_member's_sign": {"agree": 0, "disagree": 0, "too_close_to_tell": 2}, "on_each_pair's_order": {"agree": 0, "disagree": 0, "too_close_to_tell": 1}}, "LAK against r²SCAN": {"on_each_member's_sign": {"agree": 0, "disagree": 0, "too_close_to_tell": 2}, "on_each_pair's_order": {"agree": 0, "disagree": 0, "too_close_to_tell": 1}, "mean_difference": -0.035, "mean_absolute_difference_as_percent_of_the_mean_size": null, "mean_absolute_difference_in_changes_between_members_as_percent_of_their_mean_size": null}, "HSE06 against r²SCAN": {"on_each_member's_sign": {"agree": 0, "disagree": 0, "too_close_to_tell": 2}, "on_each_pair's_order": {"agree": 0, "disagree": 0, "too_close_to_tell": 1}, "mean_difference": -0.03, "mean_absolute_difference_as_percent_of_the_mean_size": null, "mean_absolute_difference_in_changes_between_members_as_percent_of_their_mean_size": null}}}, {"quantity": "the mean over a film of the change from the perfect film in the mean initial-state shift of the O within 4 Å of the defect at charge +1, in eV", "methods_and_checks": ["Plane-wave PAW DFT in VASP 6.6.1, with the potentials In_d, Ga_d_GW, Zn, O and H, at 450 eV, in a periodic amorphous cell of about 72 metal atoms, made self-consistent at the one k-point (¼, ¼, ¼). Each run begins with a rough one in PBEsol, which in a charged cell gives a BRMIX warning, as it starts from neutral atoms. Every run is a single point at a structure that r²SCAN relaxed in our DFT code, in a cell that a learned potential had quenched. A defect's structure is a minimum from a search about one site. It needn't be the lowest there, nor its charge the stable one. The cell has one defect for about 100 O, and a uniform background cancels any charge. Its O are matched to the perfect film's by the least movement, which also names any vacant site, and a distance from the defect is from the nearest of that site and its H. r²SCAN and LAK are meta-GGAs, and HSE06 is a screened hybrid. A shift is a core electron's binding energy, as XPS sees it, less its element's mean in the perfect cell. An initial-state shift has no hole, and is that of the depth of r²SCAN's 1s level, for the metals too. A shift with the hole comes from the cost in total energy of taking an electron from one atom's O 1s, In 3d, Ga 2p or Zn 2p shell and out of the cell, while the valence electrons relax, without spin, and the atoms and the other core electrons are held. That cost less the 1s level's depth is set against its mean over eight O, or two atoms of that metal, drawn at random from the perfect cell, and the difference is added to the initial-state shift. A defect's cell is aligned with the perfect one on the levels of the half of the atoms that lie furthest from the defect. The atoms described are any hydroxyl's O, the nearest metal to any H on metal and, where electrons are trapped, the nearby metal or pair of metals whose spheres gain most s electrons in r²SCAN. Beside an H, those must also match the metals that hold the electrons in our DFT code. If that leaves no O or no metal, the most changed one is added, which is that within 4 Å whose 1s level the defect moves most, up or down. In, Ga and Zn count as bonded to O within 2.65, 2.35 and 2.5 Å, and to H within 2.45, 2.2 and 2.25, and H to O within 1.3. An initial-state shift can have the wrong sign beside a defect: in our first 450 or so defects, r²SCAN's hole added 0.4 to 1.0 eV at a hydroxyl, and took 0.3 to 1.0 eV from a metal with trapped electrons, 0.2 ± 0.1 from a hydride's metal and 0.1 ± 0.2 from an O beside a vacancy. Beside a charged defect that was alone, with no free carriers, the shifts would be roughly 0.2 eV higher for each positive charge and lower for each negative one, which can be 100% of them, and that isn't added. The few drawn atoms leave the zero of the shifts with a hole unsure by about 0.04 eV, or 8% of a shift of 0.5 eV. In five defects' cells, a cutoff of 600 eV or four k-points moved r²SCAN's shifts by at most 0.01 eV, or 2% of their mean size. Between gases, such shifts were within about 5% of those of PySCF with all electrons, though each metal had only two or three gases. No larger cell was tried, and no second code has repeated a film. Against hydroxyls' measured O 1s shifts in eight crystalline hydroxides and oxyhydroxides, r²SCAN's were 14% (0.16 eV) off on average, mostly too small, which passes our bar of 25%. LAK's and HSE06's were 12% off. In amorphous InGaZnO₄, ZnGa₂O₄ and ZnAl₂O₄, seven separations of O 1s from a metal's line, less the same in that metal's own oxide, were 92% (0.23 eV) off in r²SCAN, which misses that bar, though the sources themselves scatter by 0.1 to 0.3 eV. The shifts of metal–metal bonds in GaSe and InSe had the right sign and were 33% too small, but are too few for a test. No shift at a vacancy or a hydride was checked. Sites with no such form, which can be most of them, give no value. Two sites that lead to one form count once, and a quantity is over those that have it in all its methods. The methods share their atoms, so they can agree on a difference that is only the sample's scatter."], "members": [{"member": "In:Ga:Zn = 3:1:1, cooled at 10 K/ps", "note": "Over 24 values, with a standard error of about 0.02. In 4, the form leaves a lasting rearrangement of the film.", "r²SCAN": 0.09}, {"member": "In:Ga:Zn = 3:2:1, cooled at 10 K/ps", "note": "Over 25 values, with a standard error of about 0.02. In 5, the form leaves a lasting rearrangement of the film. In 2, the form lies over another that a wider search found at its site.", "r²SCAN": 0.11}]}, {"quantity": "the mean over a film of the change from the perfect film in the mean initial-state shift of the O within 4 Å of the defect at charge −1 (with two electrons trapped on metals), in eV", "methods_and_checks": ["Plane-wave PAW DFT in VASP 6.6.1, with the potentials In_d, Ga_d_GW, Zn, O and H, at 450 eV, in a periodic amorphous cell of about 72 metal atoms, made self-consistent at the one k-point (¼, ¼, ¼). Each run begins with a rough one in PBEsol, which in a charged cell gives a BRMIX warning, as it starts from neutral atoms. Every run is a single point at a structure that r²SCAN relaxed in our DFT code, in a cell that a learned potential had quenched. A defect's structure is a minimum from a search about one site. It needn't be the lowest there, nor its charge the stable one. The cell has one defect for about 100 O, and a uniform background cancels any charge. Its O are matched to the perfect film's by the least movement, which also names any vacant site, and a distance from the defect is from the nearest of that site and its H. r²SCAN and LAK are meta-GGAs, and HSE06 is a screened hybrid. A shift is a core electron's binding energy, as XPS sees it, less its element's mean in the perfect cell. An initial-state shift has no hole, and is that of the depth of r²SCAN's 1s level, for the metals too. A shift with the hole comes from the cost in total energy of taking an electron from one atom's O 1s, In 3d, Ga 2p or Zn 2p shell and out of the cell, while the valence electrons relax, without spin, and the atoms and the other core electrons are held. That cost less the 1s level's depth is set against its mean over eight O, or two atoms of that metal, drawn at random from the perfect cell, and the difference is added to the initial-state shift. A defect's cell is aligned with the perfect one on the levels of the half of the atoms that lie furthest from the defect. The atoms described are any hydroxyl's O, the nearest metal to any H on metal and, where electrons are trapped, the nearby metal or pair of metals whose spheres gain most s electrons in r²SCAN. Beside an H, those must also match the metals that hold the electrons in our DFT code. If that leaves no O or no metal, the most changed one is added, which is that within 4 Å whose 1s level the defect moves most, up or down. In, Ga and Zn count as bonded to O within 2.65, 2.35 and 2.5 Å, and to H within 2.45, 2.2 and 2.25, and H to O within 1.3. An initial-state shift can have the wrong sign beside a defect: in our first 450 or so defects, r²SCAN's hole added 0.4 to 1.0 eV at a hydroxyl, and took 0.3 to 1.0 eV from a metal with trapped electrons, 0.2 ± 0.1 from a hydride's metal and 0.1 ± 0.2 from an O beside a vacancy. Beside a charged defect that was alone, with no free carriers, the shifts would be roughly 0.2 eV higher for each positive charge and lower for each negative one, which can be 100% of them, and that isn't added. The few drawn atoms leave the zero of the shifts with a hole unsure by about 0.04 eV, or 8% of a shift of 0.5 eV. In five defects' cells, a cutoff of 600 eV or four k-points moved r²SCAN's shifts by at most 0.01 eV, or 2% of their mean size. Between gases, such shifts were within about 5% of those of PySCF with all electrons, though each metal had only two or three gases. No larger cell was tried, and no second code has repeated a film. Against hydroxyls' measured O 1s shifts in eight crystalline hydroxides and oxyhydroxides, r²SCAN's were 14% (0.16 eV) off on average, mostly too small, which passes our bar of 25%. LAK's and HSE06's were 12% off. In amorphous InGaZnO₄, ZnGa₂O₄ and ZnAl₂O₄, seven separations of O 1s from a metal's line, less the same in that metal's own oxide, were 92% (0.23 eV) off in r²SCAN, which misses that bar, though the sources themselves scatter by 0.1 to 0.3 eV. The shifts of metal–metal bonds in GaSe and InSe had the right sign and were 33% too small, but are too few for a test. No shift at a vacancy or a hydride was checked. Sites with no such form, which can be most of them, give no value. Two sites that lead to one form count once, and a quantity is over those that have it in all its methods. The methods share their atoms, so they can agree on a difference that is only the sample's scatter."], "members": [{"member": "In:Ga:Zn = 3:1:1, cooled at 10 K/ps", "note": "Over 30 values, with a standard error of about 0.01. In 23, the form is shallow in r²SCAN, and may ionise in a larger cell. In 30, the form is of a sort that in HSE06 is almost never as stable as charge +1, except in Ga-rich films with no In. In 17, the form lies over another that a wider search found at its site. In 4, the form leaves a lasting rearrangement of the film. In 1, the form relaxes to another structure in HSE06.", "r²SCAN": -0.06}, {"member": "In:Ga:Zn = 3:2:1, cooled at 10 K/ps", "note": "Over 32 values, with a standard error of about 0.02. In 22, the form is shallow in r²SCAN, and may ionise in a larger cell. In 14, the form lies over another that a wider search found at its site. In 32, the form is of a sort that in HSE06 is almost never as stable as charge +1, except in Ga-rich films with no In. In 9, the form leaves a lasting rearrangement of the film.", "r²SCAN": -0.04}]}, {"quantity": "the mean over a film of the change from the perfect film in the number of the cell's O with an initial-state shift of over +0.8 eV at charge +1", "methods_and_checks": ["Plane-wave PAW DFT in VASP 6.6.1, with the potentials In_d, Ga_d_GW, Zn, O and H, at 450 eV, in a periodic amorphous cell of about 72 metal atoms, made self-consistent at the one k-point (¼, ¼, ¼). Each run begins with a rough one in PBEsol, which in a charged cell gives a BRMIX warning, as it starts from neutral atoms. Every run is a single point at a structure that r²SCAN relaxed in our DFT code, in a cell that a learned potential had quenched. A defect's structure is a minimum from a search about one site. It needn't be the lowest there, nor its charge the stable one. The cell has one defect for about 100 O, and a uniform background cancels any charge. Its O are matched to the perfect film's by the least movement, which also names any vacant site, and a distance from the defect is from the nearest of that site and its H. r²SCAN and LAK are meta-GGAs, and HSE06 is a screened hybrid. A shift is a core electron's binding energy, as XPS sees it, less its element's mean in the perfect cell. An initial-state shift has no hole, and is that of the depth of r²SCAN's 1s level, for the metals too. A shift with the hole comes from the cost in total energy of taking an electron from one atom's O 1s, In 3d, Ga 2p or Zn 2p shell and out of the cell, while the valence electrons relax, without spin, and the atoms and the other core electrons are held. That cost less the 1s level's depth is set against its mean over eight O, or two atoms of that metal, drawn at random from the perfect cell, and the difference is added to the initial-state shift. A defect's cell is aligned with the perfect one on the levels of the half of the atoms that lie furthest from the defect. The atoms described are any hydroxyl's O, the nearest metal to any H on metal and, where electrons are trapped, the nearby metal or pair of metals whose spheres gain most s electrons in r²SCAN. Beside an H, those must also match the metals that hold the electrons in our DFT code. If that leaves no O or no metal, the most changed one is added, which is that within 4 Å whose 1s level the defect moves most, up or down. In, Ga and Zn count as bonded to O within 2.65, 2.35 and 2.5 Å, and to H within 2.45, 2.2 and 2.25, and H to O within 1.3. An initial-state shift can have the wrong sign beside a defect: in our first 450 or so defects, r²SCAN's hole added 0.4 to 1.0 eV at a hydroxyl, and took 0.3 to 1.0 eV from a metal with trapped electrons, 0.2 ± 0.1 from a hydride's metal and 0.1 ± 0.2 from an O beside a vacancy. Beside a charged defect that was alone, with no free carriers, the shifts would be roughly 0.2 eV higher for each positive charge and lower for each negative one, which can be 100% of them, and that isn't added. The few drawn atoms leave the zero of the shifts with a hole unsure by about 0.04 eV, or 8% of a shift of 0.5 eV. In five defects' cells, a cutoff of 600 eV or four k-points moved r²SCAN's shifts by at most 0.01 eV, or 2% of their mean size. Between gases, such shifts were within about 5% of those of PySCF with all electrons, though each metal had only two or three gases. No larger cell was tried, and no second code has repeated a film. Against hydroxyls' measured O 1s shifts in eight crystalline hydroxides and oxyhydroxides, r²SCAN's were 14% (0.16 eV) off on average, mostly too small, which passes our bar of 25%. LAK's and HSE06's were 12% off. In amorphous InGaZnO₄, ZnGa₂O₄ and ZnAl₂O₄, seven separations of O 1s from a metal's line, less the same in that metal's own oxide, were 92% (0.23 eV) off in r²SCAN, which misses that bar, though the sources themselves scatter by 0.1 to 0.3 eV. The shifts of metal–metal bonds in GaSe and InSe had the right sign and were 33% too small, but are too few for a test. No shift at a vacancy or a hydride was checked. Sites with no such form, which can be most of them, give no value. Two sites that lead to one form count once, and a quantity is over those that have it in all its methods. The methods share their atoms, so they can agree on a difference that is only the sample's scatter."], "members": [{"member": "In:Ga:Zn = 3:1:1, cooled at 10 K/ps", "note": "Over 24 values, with a standard error of about 0.23. In 4, the form leaves a lasting rearrangement of the film.", "r²SCAN": 0.25}, {"member": "In:Ga:Zn = 3:2:1, cooled at 10 K/ps", "note": "Over 25 values, with a standard error of about 0.19. In 5, the form leaves a lasting rearrangement of the film. In 2, the form lies over another that a wider search found at its site.", "r²SCAN": 0.6}]}, {"quantity": "the mean over a film of the change from the perfect film in the number of the cell's O with an initial-state shift of over +0.8 eV at charge −1 (with two electrons trapped on metals)", "methods_and_checks": ["Plane-wave PAW DFT in VASP 6.6.1, with the potentials In_d, Ga_d_GW, Zn, O and H, at 450 eV, in a periodic amorphous cell of about 72 metal atoms, made self-consistent at the one k-point (¼, ¼, ¼). Each run begins with a rough one in PBEsol, which in a charged cell gives a BRMIX warning, as it starts from neutral atoms. Every run is a single point at a structure that r²SCAN relaxed in our DFT code, in a cell that a learned potential had quenched. A defect's structure is a minimum from a search about one site. It needn't be the lowest there, nor its charge the stable one. The cell has one defect for about 100 O, and a uniform background cancels any charge. Its O are matched to the perfect film's by the least movement, which also names any vacant site, and a distance from the defect is from the nearest of that site and its H. r²SCAN and LAK are meta-GGAs, and HSE06 is a screened hybrid. A shift is a core electron's binding energy, as XPS sees it, less its element's mean in the perfect cell. An initial-state shift has no hole, and is that of the depth of r²SCAN's 1s level, for the metals too. A shift with the hole comes from the cost in total energy of taking an electron from one atom's O 1s, In 3d, Ga 2p or Zn 2p shell and out of the cell, while the valence electrons relax, without spin, and the atoms and the other core electrons are held. That cost less the 1s level's depth is set against its mean over eight O, or two atoms of that metal, drawn at random from the perfect cell, and the difference is added to the initial-state shift. A defect's cell is aligned with the perfect one on the levels of the half of the atoms that lie furthest from the defect. The atoms described are any hydroxyl's O, the nearest metal to any H on metal and, where electrons are trapped, the nearby metal or pair of metals whose spheres gain most s electrons in r²SCAN. Beside an H, those must also match the metals that hold the electrons in our DFT code. If that leaves no O or no metal, the most changed one is added, which is that within 4 Å whose 1s level the defect moves most, up or down. In, Ga and Zn count as bonded to O within 2.65, 2.35 and 2.5 Å, and to H within 2.45, 2.2 and 2.25, and H to O within 1.3. An initial-state shift can have the wrong sign beside a defect: in our first 450 or so defects, r²SCAN's hole added 0.4 to 1.0 eV at a hydroxyl, and took 0.3 to 1.0 eV from a metal with trapped electrons, 0.2 ± 0.1 from a hydride's metal and 0.1 ± 0.2 from an O beside a vacancy. Beside a charged defect that was alone, with no free carriers, the shifts would be roughly 0.2 eV higher for each positive charge and lower for each negative one, which can be 100% of them, and that isn't added. The few drawn atoms leave the zero of the shifts with a hole unsure by about 0.04 eV, or 8% of a shift of 0.5 eV. In five defects' cells, a cutoff of 600 eV or four k-points moved r²SCAN's shifts by at most 0.01 eV, or 2% of their mean size. Between gases, such shifts were within about 5% of those of PySCF with all electrons, though each metal had only two or three gases. No larger cell was tried, and no second code has repeated a film. Against hydroxyls' measured O 1s shifts in eight crystalline hydroxides and oxyhydroxides, r²SCAN's were 14% (0.16 eV) off on average, mostly too small, which passes our bar of 25%. LAK's and HSE06's were 12% off. In amorphous InGaZnO₄, ZnGa₂O₄ and ZnAl₂O₄, seven separations of O 1s from a metal's line, less the same in that metal's own oxide, were 92% (0.23 eV) off in r²SCAN, which misses that bar, though the sources themselves scatter by 0.1 to 0.3 eV. The shifts of metal–metal bonds in GaSe and InSe had the right sign and were 33% too small, but are too few for a test. No shift at a vacancy or a hydride was checked. Sites with no such form, which can be most of them, give no value. Two sites that lead to one form count once, and a quantity is over those that have it in all its methods. The methods share their atoms, so they can agree on a difference that is only the sample's scatter."], "members": [{"member": "In:Ga:Zn = 3:1:1, cooled at 10 K/ps", "note": "Over 30 values, with a standard error of about 0.14. In 23, the form is shallow in r²SCAN, and may ionise in a larger cell. In 30, the form is of a sort that in HSE06 is almost never as stable as charge +1, except in Ga-rich films with no In. In 17, the form lies over another that a wider search found at its site. In 4, the form leaves a lasting rearrangement of the film. In 1, the form relaxes to another structure in HSE06.", "r²SCAN": -0.17}, {"member": "In:Ga:Zn = 3:2:1, cooled at 10 K/ps", "note": "Over 32 values, with a standard error of about 0.12. In 22, the form is shallow in r²SCAN, and may ionise in a larger cell. In 14, the form lies over another that a wider search found at its site. In 32, the form is of a sort that in HSE06 is almost never as stable as charge +1, except in Ga-rich films with no In. In 9, the form leaves a lasting rearrangement of the film.", "r²SCAN": 0.06}]}]}